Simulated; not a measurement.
{"property": "XPS core-level shifts at a defect", "host": "4H-SiC", "formula": "SiC", "space_group": "P6_3mc", "defect": "an interstitial O", "symbol": "O_i(-2)", "charge": -2, "series": ["Core-level shifts of O in 4H-SiC", "Core-level shifts of the host's atoms around an interstitial guest in 4H-SiC"], "method": "Every value is calculated by DFT, and not measured, in the plane-wave PAW program VASP 6.6.1. The cell has 160 sites, on a lattice from r²SCAN in our DFT code, with one mean-value k-point, a cutoff of 410 eV and the PAW files C, O and Si_GW. The start is the lowest state of this charge in an earlier search of many sites, shapes and spins, in r²SCAN and HSE06. Its relaxation is in the meta-GGA r²SCAN, as a closed shell. That state's bonds, charges and core levels are used to choose at most three atoms, within 5.5 Å of the defect. On that structure, r²SCAN, the screened hybrid HSE06 and the GGA PBEsol give each one's binding energy as the difference of two total energies (ΔSCF), without and with a whole core hole. Its electron leaves the cell, the valence electrons relax, and the atoms and the other core electrons are held. The hole has no spin, and there is no spin–orbit coupling. Such an energy holds a constant of the PAW file, so only its shift is given, from a reference in the same supercell. Our own code aligns each cell with the perfect one by its far atoms' core levels, and takes out the potential of a charged defect's images, as Kumagai and Oba's point charges (Phys. Rev. B 89, 195205) in the crystal's calculated static permittivity. Bader charges are from critic2, with the smooth valence density summed in the whole density's basins, so they can differ from all-electron ones. The warm-ups start from neutral atoms' density, which in a charged cell draws a harmless warning from VASP's mixer (BRMIX).", "definitions": "A positive shift is to a higher binding energy. It's that between two peaks of one sample, with one Fermi level, in the limit of few defects. A defect that moves the Fermi level also moves all the peaks together, which isn't counted. A charged defect's own potential is counted, with no screening by free carriers or by a nearby defect of the other sign. The initial-state part is from the Kohn–Sham core level in the ground state, and the screening part is the rest, which is negative where the electrons screen the hole better than at the reference. The final state is the one that an SCF with a closed shell reached, and there are no satellites, widths or intensities. Few atoms lie beside a dilute defect, so a shift doesn't show that its peak could be seen. A small v is a vacancy.", "lab_check": "This method missed its lab check, whose mark was a mean miss of 25%. On 36 shifts of a host's atom with one or two known bonds changed, r²SCAN's mean miss was 0.63 eV, or 56% of the measured shifts' mean size (59% in HSE06 and 52% in PBEsol). Of the 34 that were measured at 0.3 eV or more, it gave 33 the right sign and 1 almost no shift, but it gave the smaller shift of Si–H in silicon the wrong sign. All are lines of O, C, Si, Ge or As, so no metal's line was checked, and none was measured at a lone defect in a bulk crystal. They are of the same bond at a surface, at an interface or in a film, where its strain, screening and charge differ. Our shift was too large in 13 of the 14 where our defect was charged (mostly O–H), and too small in 15 of the 22 where it was neutral. On 6 shifts between two forms of a guest, mostly in heavily doped or implanted samples, r²SCAN's mean miss was 2.55 eV (89%), with every sign right. Most of that miss is from two shifts in SiO₂ between forms of opposite charge, which it made about 2.5 times too large.", "known_error": "In our tests in r²SCAN, a cell about twice as large moved 35 shifts at 16 charged defects by a mean 0.02 eV (1.5% of their mean size) and at most 0.08, and 12 shifts at 6 neutral ones by a mean 0.04 eV (6%) and at most 0.15, at a deep defect in silicon. A cutoff of 600 eV with harder PAW files for the light elements moved 20 shifts by a mean 0.01 eV (0.7%). Like atoms' core levels in the perfect cells differ by up to 0.04 eV, and mostly by under 0.01, so a shift of under 0.1 eV means little. Searching 61 defects again, with three times the random moves, found a lower state at 7 of their 183 stable charges (4%).", "notes": ["In our tests on a few gas molecules, the frozen core of this PAW file for Si made Si 2p shifts about 10% larger than all-electron ΔSCF's in PySCF with bonds to F or Cl, and about 20% with bonds to O."], "lines": [{"line": "O 1s", "atom": "O1", "which": "the defect's own O", "neighbours_in_r²SCAN": "4 Si at 1.77 to 1.79 Å and 2 C at 2.31 Å", "Bader_charge_in_r²SCAN_e": -1.74, "against": "the line of O_C(+2) in the same crystal", "shift_eV": {"r²SCAN": -4.58, "HSE06": -4.64, "PBEsol": -4.28}, "agreement_between_methods": "The three methods agree on the sign. They span 0.36 eV, or 8% of their mean size.", "parts_in_r²SCAN_eV": {"initial_state": -5.44, "screening": 0.86}, "alignment_and_images_included_in_r²SCAN_eV": -1.29, "reference_sites_in_r²SCAN": [{"neighbours": "4 Si at 2.00 to 2.02 Å", "Bader_charge_e": -1.66}]}, {"line": "Si 2p", "atom": "Si2", "which": "the Si whose bonds the defect changes most, or one of several such, which is on or near a site of its own, 1.8 Å from the nearest part of the defect", "neighbours_in_r²SCAN": "1 O at 1.77 Å and 4 C at 1.95 to 1.98 Å", "Bader_charge_in_r²SCAN_e": 2.77, "against": "the line of Si on the same kind of site in the perfect crystal", "shift_eV": {"r²SCAN": -0.81, "HSE06": -0.82, "PBEsol": -0.8}, "shift_from_the_mean_line_of_all_its_sites_eV": {"r²SCAN": -0.79, "HSE06": -0.8, "PBEsol": -0.78}, "agreement_between_methods": "The three methods agree on the sign. They span 0.02 eV, or 2% of their mean size.", "parts_in_r²SCAN_eV": {"initial_state": -0.75, "screening": -0.06}, "alignment_and_images_included_in_r²SCAN_eV": -0.61, "reference_sites_in_r²SCAN": [{"share": 0.5, "neighbours": "4 C at 1.88 to 1.89 Å", "Bader_charge_e": 2.74, "shift_from_the_mean_eV": -0.02}, {"is_this_atom's": true, "share": 0.5, "neighbours": "4 C at 1.89 to 1.90 Å", "Bader_charge_e": 2.73, "shift_from_the_mean_eV": 0.02}]}, {"line": "C 1s", "atom": "C7", "which": "of the C at and around the defect, the one with the largest initial-state shift, which is on or near a site of its own, 2.3 Å from the nearest part of the defect", "neighbours_in_r²SCAN": "4 Si at 1.82 to 1.95 Å and 1 O at 2.31 Å", "Bader_charge_in_r²SCAN_e": -2.71, "against": "the line of C on the same kind of site in the perfect crystal", "shift_eV": {"r²SCAN": -1.41, "HSE06": -1.42, "PBEsol": -1.34}, "shift_from_the_mean_line_of_all_its_sites_eV": {"r²SCAN": -1.38, "HSE06": -1.39, "PBEsol": -1.32}, "agreement_between_methods": "The three methods agree on the sign. They span 0.08 eV, or 6% of their mean size.", "parts_in_r²SCAN_eV": {"initial_state": -1.38, "screening": -0.03}, "alignment_and_images_included_in_r²SCAN_eV": -0.6, "reference_sites_in_r²SCAN": [{"share": 0.5, "neighbours": "4 Si at 1.88 to 1.90 Å", "Bader_charge_e": -2.73, "shift_from_the_mean_eV": -0.03}, {"is_this_atom's": true, "share": 0.5, "neighbours": "4 Si at 1.89 Å", "Bader_charge_e": -2.73, "shift_from_the_mean_eV": 0.03}]}], "structure_in_r²SCAN": {"shape": "One O lies between the sites, with 4 Si at 1.77 to 1.79 Å and 2 C at 2.31 Å.", "largest_force_eV_per_Å": 0.03, "triplet_above_the_closed_shell_at_this_structure_and_k_point_eV": 2.91, "nearest_and_most_shifted_atoms": {"columns": "atom, x, y and z (Å from the defect's middle), Bader charge (e), and initial-state shift (eV; C 1s, O 1s and Si 2p) from its own site in the perfect crystal, or for one of the defect's own atoms from its reference", "rows": ["O1 0.000 0.000 0.000 -1.74 -5.44", "Si2 0.000 0.002 1.770 +2.77 -0.75", "Si3 0.001 -1.679 -0.620 +2.78 -0.74", "Si4 1.454 0.841 -0.618 +2.78 -0.74", "Si5 -1.455 0.842 -0.621 +2.78 -0.74", "C6 0.001 -1.892 1.318 -2.71 -1.38", "C7 -1.642 0.950 1.315 -2.71 -1.38", "C8 1.643 0.951 1.321 -2.71 -1.36", "C9 1.631 -0.937 -1.366 -2.70 -1.36", "C10 0.003 1.881 -1.367 -2.70 -1.37", "C11 -1.630 -0.940 -1.368 -2.70 -1.35", "Si12 -1.541 -2.685 1.873 +2.74 -0.85", "Si13 -3.098 0.010 1.872 +2.75 -0.84", "Si14 1.540 -2.685 1.880 +2.74 -0.84", "Si15 -1.559 2.679 1.878 +2.74 -0.84", "Si16 3.100 0.012 1.882 +2.74 -0.83", "C17 0.002 0.004 3.746 -2.72 -0.90", "C18 0.003 -3.537 -1.277 -2.71 -0.86"]}, "references": {"O_C(+2)": "One O lies on a 4-fold site of C, with 4 Si at 2.00 to 2.02 Å. The site of C that holds O is of kind 1 of 2, which has 4 Si at 1.88 to 1.90 Å in the perfect crystal."}, "primitive_cell_Å": ["3.0779 0.0000 0.0000", "-1.5390 2.6655 0.0000", "0.0000 0.0000 10.0772"], "supercell_matrix": [[0, 4, 0], [2, -1, -1], [-5, -2, 0]], "nearest_image_Å": 12.3}, "run_times": ["r²SCAN relaxation in VASP, with core levels and a triplet's single point, 2 runs (160 to 161 atoms): 340 to 726 s each on 16 vCPUs (AMD EPYC, Intel Xeon).", "r²SCAN relaxation of the perfect cell in VASP, with core levels and Bader charges (160 atoms): 369 s on 16 vCPUs (AMD EPYC).", "r²SCAN single point in VASP, and its Bader charges in critic2, 3 runs (160 to 161 atoms): 228 to 310 s each on 16 vCPUs (AMD EPYC).", "r²SCAN single points without a core hole and with each, in VASP, from a semilocal warm-up, 4 runs (160 to 161 atoms): 379 to 752 s each on 16 vCPUs (AMD EPYC).", "HSE06 single point without a core hole, in VASP, from a semilocal warm-up, 3 runs (160 to 161 atoms): 470 to 713 s each on 16 vCPUs (AMD EPYC).", "HSE06 single point with a core hole, in VASP, from a semilocal warm-up, 8 runs (160 to 161 atoms): 397 to 757 s each on 16 vCPUs (AMD EPYC).", "PBEsol single points without a core hole and with each, in VASP, from a semilocal warm-up, 4 runs (160 to 161 atoms): 113 to 293 s each on 16 vCPUs (AMD EPYC).", "PBEsol single point without a core hole, in VASP, from a semilocal warm-up (160 atoms): 72 s on 16 vCPUs (AMD EPYC)."]}